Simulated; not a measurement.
{"formula": "Cu2CoSn3S8", "space_group": "R-3m", "property": "electronic permittivity and Born charges", "method": {"name": "HSE06 perturbation theory, with the ions held, on the structure from r²SCAN", "program": "dft", "known_error": "In our tests of HSE06 on 15 magnetic insulators, beside four in which it gave no value or didn't finish, the electronic permittivity was typically 6% from the measured one, and no crystal's mean error was much over 10%, except in two compounds of Eu, whose values were 20 and 51% too high."}, "notes": ["HSE06, or a U, can also open a gap in a crystal that is really a metal, and an insulator's response then doesn't apply to it.", "The remaining notes are on the crystal's structure and ground state.", "r²SCAN can give a metal moments that are too large, or that the real one lacks, and can choose the wrong order."], "caution": "Some of these results are doubtful; see the notes after them.", "values": {"electronic_permittivity": null, "refractive_index": null, "principal_refractive_indices": null, "birefringence": null, "reflectance_below_the_gap": null, "electronic_polarisability_Å3_per_formula_unit": null, "electronic_permittivity_tensor": null, "born_charges_e": null}, "structure": {"cell": {"a": 7.297, "c": 17.676}, "sites": [["Cu", "6c", 0, 0, 0.3844], ["Co", "3a", 0, 0, 0], ["Sn", "9d", 0.5, 0, 0.5], ["S", "6c", 0, 0, 0.2519], ["S", "18h", 0.1548, 0.8452, 0.0791]], "relaxed_in": "r²SCAN", "starting_structure": "a calculated one from the Materials Project"}, "ground_state": {"method": "r²SCAN", "program": "dft", "energy_above_hull_meV_per_atom": 2, "magnetic_order": "ferromagnetic"}, "notes_on_the_results": {"notes": ["No permittivity is given. In HSE06 this magnet came out with no gap, or almost none. Its states weren't searched in that functional, so that needn't be the lowest.", "The crystal has no gap in r²SCAN, and a separate run found one of 0.77 eV in HSE06. That gap is from a start with the d or f orbitals filled another way, which ends 15 meV per atom below the usual start, with no atom moved. That gap is without spin–orbit coupling, which could narrow or close it. A run from such a start needn't keep the magnetic order.", "The remaining notes are on the crystal's structure and ground state.", "The Co ions lie on a symmetry axis and, by a rough count from the net moment, may have their d level partly filled. Uniform strains that split it led to no clearly lower state, but no run started from a Jahn–Teller distortion that alternates from ion to ion. So r²SCAN could have missed a gap that needs such a distortion, or an order of the orbitals or charges.", "The ground state's bands, in r²SCAN, touch or overlap only slightly, and that functional can close a real gap."]}, "run_times": {"this_property": ["HSE06 single point (14 atoms, 3×3×3 k-mesh, spin-polarised): 2.8 min on 16 vCPUs (Intel Xeon)."]}}